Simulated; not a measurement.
{"formula": "Y5S7", "space_group": "C2/m", "property": "surface energy and work function", "of": {"face": "(1 0 1)", "termination": "S, with S at 0.28 Å, S at 0.87 Å and Y at 1.32 Å beneath it as cut"}, "method": {"name": "r²SCAN on a slab", "program": "dft", "known_error": "In our r²SCAN tests, work functions were 0.2 eV too low on average and up to 0.7 (37 faces of 16 crystals), and five elements' mean surface energies within 21% of measurement; compounds' are untested."}, "notes": ["The surface stress is rough: in our test on one face of a metal, it went from 0.8 to 1.9 N/m with the mesh and the thickness.", "The cut breaks 10.8 Y–S (2.69 to 2.82 Å) bonds per nm², for the two new faces together.", "The slab is bare and stoichiometric. A learned potential (PET-OMat) chose its cut and starting positions, from which r²SCAN relaxed it, with its middle held. A reconstruction may have been missed, and no other thickness was tried."], "values": {"surface_energy_J_per_m2": 0.71, "work_function_eV": 3.83, "tensile_surface_stress_averaged_over_directions_N_per_m": 1.1, "outer_atoms_move_out_from_slab_middle_A": {"S": -0.25}}, "structure": {"cell": {"a": 12.852, "b": 3.81, "c": 11.604, "beta": 104.66}, "sites": [["Y", "2a", 0, 0, 0], ["Y", "4i", 0.1118, 0, 0.4215], ["Y", "4i", 0.3005, 0, 0.1877], ["S", "2d", 0, 0.5, 0.5], ["S", "4i", 0.0418, 0, 0.7853], ["S", "4i", 0.2593, 0, 0.6469], ["S", "4i", 0.3412, 0, 0.9484]], "relaxed_in": "r²SCAN", "starting_structure": "a calculated one from the Materials Project", "slab": {"atoms": 36, "thickness_A": 11.2, "surface_cell": {"a": 3.81, "b": 19.37, "gamma": 90.0}}}, "ground_state": {"method": "r²SCAN", "program": "dft", "energy_above_hull_meV_per_atom": 1, "magnetic_order": "none"}, "run_times": {"this_property": ["The learned potential PET-OMat, first guess at the structure, which DFT may not use (12 atoms): 9 s on 4 vCPUs (Intel Xeon).", "The learned potential PET-OMat, screening and relaxations of candidate slabs, 3 runs (at most 112 atoms): from 62 s (1 face) to 7.6 min (15 faces) on 16 vCPUs, summing to 10 min.", "r²SCAN relaxation in a fixed cell (12 atoms, 60 k-points, cell with vacuum, 4 steps): 50 s on 4 vCPUs (AMD EPYC).", "r²SCAN relaxation in a fixed cell, 2 runs (cell with vacuum): 39 s (36 atoms, 20 k-points, 4 steps) and 84 s (72 atoms, 12 k-points, 6 steps) on 16 vCPUs (AMD EPYC).", "r²SCAN single point (12 atoms, 135 k-points, cell with vacuum): 64 s on 4 vCPUs (Intel Xeon 6975P-C).", "r²SCAN single point (12 atoms, 810 k-points): 3 s on one H100 GPU.", "r²SCAN single point, 4 runs: from 24 s (12 atoms, 810 k-points) to 1.7 min (72 atoms, 25 k-points, cell with vacuum) on 16 vCPUs (AMD EPYC), summing to 3.8 min.", "Together these used 4.4 vCPU-hours and 3 s of an H100.", "These runs were for 3 cuts of its faces together."]}}